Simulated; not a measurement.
{"formula": "CsAg2ReBr8", "space_group": "P-1", "property": "plasma frequency and Fermi velocity", "method": {"name": "r²SCAN+rVV10", "program": "The DFT code and BoltzTraP2 26.3.1", "known_error": "In our tests on 28 metals, its plasma frequencies missed the measured ones by 13% in the median and were mostly too high, most of all in the magnets Fe and FeSn, at 1.7 and 2.6 times the measured."}, "notes": ["BoltzTraP2 interpolated the bands from 793 irreducible k-points. The sums over the Fermi surface are at 300 K, without spin–orbit coupling. The plasma frequency is Drude's, unscreened. All electrons are taken to have one mean free path λ, which isn't calculated. Correlations that make electrons heavier are left out.", "These are the figures of the magnetic order that is given, and can change much with that order.", "The remaining notes are on the crystal's structure and ground state.", "Without a U, r²SCAN+rVV10 can turn an insulating oxide or halide with moments into a metal.", "The magnetic orders were compared without spin–orbit coupling, which is strong on Re, and can change which is lowest.", "r²SCAN+rVV10 can give a metal moments that are too large, or that the real one lacks, and can choose the wrong order."], "caution": "Some of these results are doubtful; see the notes after them.", "structure": {"cell": {"a": 6.774, "b": 6.704, "c": 8.189, "alpha": 78.69, "beta": 85.37, "gamma": 88.44}, "sites": [["Cs", "1a", 0, 0, 0], ["Ag", "2i", 0.4763, 0.5055, 0.767], ["Re", "1g", 0, 0.5, 0.5], ["Br", "2i", 0.0252, 0.551, 0.7919], ["Br", "2i", 0.1877, 0.8198, 0.3966], ["Br", "2i", 0.3196, 0.2961, 0.5223], ["Br", "2i", 0.4885, 0.2217, 0.0404]], "relaxed_in": "r²SCAN+rVV10", "starting_structure": "a calculated one from the Alexandria database"}, "values": {"plasma_frequency_eV": 1.14, "rms_fermi_velocity_1e5_m_per_s": 2.03, "resistivity_times_mean_free_path_1e-16_ohm_m2": 86.7, "lowest_plasma_frequency_eV": 0.43, "highest_plasma_frequency_eV": 1.86, "resistivity_times_mean_free_path_along_best_axis_1e-16_ohm_m2": 36.8, "resistivity_times_mean_free_path_along_worst_axis_1e-16_ohm_m2": 352, "spin_polarisation_of_current_percent": -4}, "ground_state": {"method": "r²SCAN+rVV10", "program": "dft", "energy_above_hull_meV_per_atom": 52, "magnetic_order": "ferromagnetic", "kind_of_order_is_decided_in_this_method": false}, "notes_on_the_results": {"notes": ["The plasma frequency is 1.86 eV at 3° from b, 0.53 at 15° from a and 0.43 at 15° from the normal to the ab plane, with a root mean square of 1.14.", "The resistivity times λ is 36.8 × 10⁻¹⁶ Ω m² at 2° from b, 217 at 14° from a and 352 at 14° from the normal to the ab plane, with a harmonic mean of 86.7.", "The mean plasma frequency is 0.79 eV for the majority spin and 0.83 eV for the minority spin, which add in squares. In these sums the two spins have 0.27 and 0.10 states per eV and atom, with root-mean-square velocities of 1.63 and 2.84 × 10⁵ m/s. With one relaxation time, the current's spin polarisation is 4%, in favour of the minority spin.", "Its free electrons move almost only along one direction. Such a metal often opens a gap by a Peierls distortion, which needs a larger cell or less symmetry than the relaxation allows.", "The remaining notes are on the crystal's structure and ground state.", "The crystal's relaxation moved far from the starting structure.", "The magnetic order is undecided, since the lowest states are too close to rank with confidence.", "The ground state's Fermi level lies about 0.3 eV below a gap of about 0.9 eV, with 1 hole between them for every 12 atoms."]}, "run_times": {"this_property": ["r²SCAN+rVV10 single point with band energies, 6 runs (12 atoms, 240 k-points, spin-polarised): from 36 s (bands at 320 k-points) to 2.2 min (bands at 296 k-points) on 16 vCPUs, summing to 8.7 min.", "BoltzTraP2, band interpolation and Boltzmann transport, 3 runs (12 atoms): from 2 s (6 bands, 106 irreducible k-points) to 3 s (7 bands, 793 irreducible k-points) on 4 vCPUs (AMD EPYC), summing to 7 s.", "Together these used 2.3 vCPU-hours."]}}